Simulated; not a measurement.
{"formula": "LaAgZn2", "space_group": "Fm-3m", "property": "plasma frequency and Fermi velocity", "method": {"name": "r²SCAN", "program": "The DFT code and BoltzTraP2 26.3.1", "known_error": "In our tests on 28 metals, its plasma frequencies missed the measured ones by 13% in the median and were mostly too high, most of all in the magnets Fe and FeSn, at 1.7 and 2.6 times the measured."}, "notes": ["BoltzTraP2 interpolated the bands from 560 irreducible k-points. The sums over the Fermi surface are at 300 K, without spin–orbit coupling. The plasma frequency is Drude's, unscreened. All electrons are taken to have one mean free path λ, which isn't calculated. Correlations that make electrons heavier are left out."], "caution": "The crystal's structure or ground state is in some doubt; see the notes after the results.", "values": {"plasma_frequency_eV": 3.55, "rms_fermi_velocity_1e5_m_per_s": 5.19, "resistivity_times_mean_free_path_1e-16_ohm_m2": 21.6}, "structure": {"cell": {"a": 6.916}, "sites": [["La", "4a", 0, 0, 0], ["Ag", "4b", 0.5, 0.5, 0.5], ["Zn", "8c", 0.25, 0.25, 0.25]], "relaxed_in": "r²SCAN", "starting_structure": "a calculated one from the Alexandria database"}, "ground_state": {"method": "r²SCAN", "program": "dft", "energy_above_hull_meV_per_atom": 88, "magnetic_order": "none"}, "notes_on_the_results": {"notes": ["On their own k-mesh, these sums have 0.37 states per eV and atom at the Fermi level.", "The remaining notes are on the crystal's structure and ground state.", "Another structure of this formula, one built by analogy with a form of PrAgZn₂, in space group Pnma, lies 78 meV per atom below the crystal."]}, "run_times": {"this_property": ["r²SCAN single point with band energies, 7 runs (4 atoms, 8×8×8 k-mesh): from 7 s (bands at 45 k-points) to 21 s (bands at 560 k-points) on 4 vCPUs (Intel Xeon), summing to 94 s.", "BoltzTraP2, band interpolation and Boltzmann transport, 4 runs (4 atoms, 4 bands): from 6 s (45 irreducible k-points) to 13 s (560 irreducible k-points) on 4 vCPUs (AMD EPYC), summing to 32 s.", "Together these used 8.4 vCPU-minutes."]}}